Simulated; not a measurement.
{"series": "Knocking atoms off a rearranged form of amorphous InGaZnO₄ with OH, then modified (OH replaced by Cl: 8 in the cell, or 6.9 per nm²), along the normal", "what_changes": "the kicked atoms", "about": "These values are gathered from the members' own records, and the series may have further members that aren't given here. A pair of members is compared in the methods that have both. The methods disagree on it if two put it in opposite orders, each by more than any stated margin, and it's otherwise too close to tell if one is within that margin. Signs are counted likewise. A percentage is null where the mean size is within the margin. Agreement between methods doesn't show that they're right.", "quantities": [{"quantity": "the least kick that takes it off, in eV", "methods_and_checks": ["Molecular dynamics in r²SCAN in VASP, on few k-points, with each threshold found to within 3%. Where surfaces are compared, each has one site, chosen for its few bonds to the host, and beside a foreign atom if any is. It needn't be the easiest site. A group's atoms all get the same velocity, and the threshold for a recoil of just one of them could be quite different. A sample was searched again in other functionals. Three thresholds in r²SCAN were checked against electron-beam damage. A threshold's largest part is the energy to free an atom, which was checked by 24 elements' cohesive energies, without zero-point or spin–orbit terms. In r²SCAN those are a mean of 0.36 eV (6%) off, and the differences between elements 0.51 eV (25%), of which 94% have the right sign. The three thresholds meet the marks that were set beforehand, and those differences miss theirs, of 20%. Neither check has a surface of this sort, so it's unchecked."], "members": [{"member": "GaCl from atom 75, with 5 bonds to Cl, O and Zn", "note": "The search was stopped unfinished, for want of computing time. A kick of 19.73 eV took the Ga off, as GaCl. One of 17.92 eV didn't. Its own record lists doubts."}, {"member": "InCl from atom 69, with 6 bonds to Cl, O and Zn", "note": "InCl₃ leaves. Its own record lists doubts.", "r²SCAN": 8.04}, {"member": "ZnCl from atom 78, with 6 bonds to Cl, O and Zn", "note": "It probably has to squeeze past another atom. After a weaker kick it comes back while moving fast sideways, and might then bounce off.", "r²SCAN": 12.7}]}, {"quantity": "the frozen removal energy, in eV", "methods_and_checks": ["In VASP, on few k-points. The energy to take the kicked atoms far away with every atom frozen, theirs and the slab's, as single points on the r²SCAN structure. The slab and the free atoms are each neutral, and each the lowest that a few starting spins led to. The other methods start from r²SCAN's electronic states, and only rVV10 has long-range dispersion. Nothing relaxes, so it's more than a desorption energy. It can't be measured."], "members": [{"member": "GaCl from atom 75, with 5 bonds to Cl, O and Zn", "note": "Its own record lists doubts.", "r²SCAN": 7.55, "r²SCAN+rVV10": 7.97, "PBEsol": 7.4, "RPBE": 5.56, "HSE06": 7.4}, {"member": "InCl from atom 69, with 6 bonds to Cl, O and Zn", "note": "Its own record lists doubts.", "r²SCAN": 7.13, "r²SCAN+rVV10": 7.56, "PBEsol": 6.87, "RPBE": 5.01, "HSE06": 7.28}, {"member": "ZnCl from atom 78, with 6 bonds to Cl, O and Zn", "r²SCAN": 8.72, "r²SCAN+rVV10": 9.11, "PBEsol": 8.39, "RPBE": 6.42, "HSE06": 8.5}], "agreement": {"margin": 0.1, "all methods": {"on_each_member's_sign": {"agree": 3, "disagree": 0}, "on_each_pair's_order": {"agree": 3, "disagree": 0}}, "r²SCAN+rVV10 against r²SCAN": {"on_each_member's_sign": {"agree": 3, "disagree": 0}, "on_each_pair's_order": {"agree": 3, "disagree": 0}, "mean_difference": 0.413, "mean_absolute_difference_as_percent_of_the_mean_size": 5.3, "mean_absolute_difference_in_changes_between_members_as_percent_of_their_mean_size": 2.5}, "PBEsol against r²SCAN": {"on_each_member's_sign": {"agree": 3, "disagree": 0}, "on_each_pair's_order": {"agree": 3, "disagree": 0}, "mean_difference": -0.247, "mean_absolute_difference_as_percent_of_the_mean_size": 3.2, "mean_absolute_difference_in_changes_between_members_as_percent_of_their_mean_size": 11.3}, "RPBE against r²SCAN": {"on_each_member's_sign": {"agree": 3, "disagree": 0}, "on_each_pair's_order": {"agree": 3, "disagree": 0}, "mean_difference": -2.14, "mean_absolute_difference_as_percent_of_the_mean_size": 27.4, "mean_absolute_difference_in_changes_between_members_as_percent_of_their_mean_size": 19.5}, "HSE06 against r²SCAN": {"on_each_member's_sign": {"agree": 3, "disagree": 0}, "on_each_pair's_order": {"agree": 3, "disagree": 0}, "mean_difference": -0.0733, "mean_absolute_difference_as_percent_of_the_mean_size": 2.2, "mean_absolute_difference_in_changes_between_members_as_percent_of_their_mean_size": 23.3}}}]}